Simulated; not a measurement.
{"material": "amorphous Hf₅₆Zr₃₆Sr₈ oxynitride with 45% N", "family": "amorphous high-κ oxides", "design": {"base": "Hf", "second": "Sr", "second_percent": 8, "third": "Zr", "third_percent": 36, "fourth": null, "fourth_percent": 0, "nitrogen": 45}, "nominal_atomic_percent": {"Hf": 21.81, "N": 27.47, "O": 33.58, "Sr": 3.12, "Zr": 14.02}, "method": "The learned potential PET-MAD-S 1.6 cooled 6 melts of about 102 atoms (starting temperature 4400 to 4500 K) at 97 to 99 K/ps, with its pressure corrected to DFT's, to 45% of their starting temperature, and then to 300 K in a few ps. r²SCAN+rVV10 then relaxed each glass's atoms and volume at 0 K. Springs kept the hot anions from pairing. So fast a quench leaves more disorder than a real glass has, and the composition may really crystallise or unmix. VASP then calculated the cells in r²SCAN+rVV10 at one k-point, without spin. A cell counts as relaxed if no force is over 0.15 eV/Å. A learned potential proposes how the ions follow a strain or a field, and directions in which it slides are pinned. That can leave one cell's modulus a fifth too high. The moduli are Voigt's averages, an upper bound. Neighbours are counted within 1.32 times the cation's usual distance to its three nearest anions, and their means are over the cations. The mean bond length averages each kind of bond's median. The formation energy is from the elements' crystals and molecules, whose runs had their own cutoff and k-meshes, with no correction. The electrons' responses are plain r²SCAN's. The spectrum is of independent electrons on a finer mesh, with the empty bands raised by HSE06's shift. Tauc's line is fitted where α is 30,000 to 200,000 per cm, and no gap is given where it ends well below the cells' lowest transitions. The index is at 633 nm, from ε∞ in a finite field, with that spectrum's dispersion.", "check_against_measurements": {"summary": "Against measurements on dense films and bulk glasses of oxides and oxynitrides, this method's mean error, and its root-mean-square error in a change, were: density 1% low and 5% (45 cases); Young's modulus 18% low and 21% (29 cases); index 1% high and 3% (34 cases); dielectric constant κ 3% low and 37% (76 cases); Tauc gap 13% low and 23% (31 cases, and 1 with no value). Over amorphous materials of all sorts, they were 1% high and 2% for 50 bond lengths, and 1% high and 13% for 53 coordination numbers. No formation energy or thermal conductivity was compared.", "properties": {"density": {"bar": "met", "least_change_taken_as_resolved": "12%"}, "Young's modulus": {"bar": "missed, with an error in a change of 21% (23% among films), against a bar of 11% and 64% for predicting no change", "least_change_taken_as_resolved": "26%"}, "refractive index": {"bar": "missed, with an error in a change of 4.1% among films, against a bar of 3.5% and 19% for predicting no change", "least_change_taken_as_resolved": "7%"}, "dielectric constant κ": {"bar": "missed, with an error in a change of 37% (45% among films), against a bar of 15% and 90% for predicting no change", "least_change_taken_as_resolved": "57%"}, "Tauc gap": {"bar": "missed, with an error in a change of 23%, against a bar of 9% and 39% for predicting no change", "least_change_taken_as_resolved": "26%"}, "mean bond length": {"bar": "missed, with an error in a change of 2.7% among films, against a bar of 2% and 22% for predicting no change", "least_change_taken_as_resolved": "4%"}, "mean coordination number": {"bar": "missed, with an error in a change of 13% (15% among films), against a bar of 10% and 69% for predicting no change", "least_change_taken_as_resolved": "17%"}}}, "known_limit": "In the comparison with measurements, five of nine films with much La or Zr had a calculated κ of 1.6 to 1.8 times the measured one, though two of LaLuO₃ had a third too little. So a rise in κ that comes from adding either may not be real.", "density_g_per_cm3": {"mean": 7.944, "standard_error": 0.04, "cells": 6}, "youngs_modulus_gpa": {"mean": 145.699, "standard_error": 2.984, "cells": 6}, "refractive_index": {"mean": 2.467, "standard_error": 0.017, "cells": 4}, "static_dielectric_constant": {"mean": 26.755, "standard_error": 1.628, "cells": 4}, "tauc_gap_ev": {"mean": 3.171, "standard_error": 0.055, "cells": 4}, "mean_coordination": {"mean": 5.92, "standard_error": 0.038, "cells": 6}, "mean_bond_length_angstrom": {"mean": 2.184, "standard_error": 0.005, "cells": 6}, "formation_energy_ev_per_atom": {"mean": -2.729, "standard_error": 0.006, "cells": 6}, "reuss_lower_bound_on_youngs_modulus_gpa": 132.05, "neighbours": {"Hf": {"N": {"number": 2.865, "median_distance_angstrom": 2.138}, "O": {"number": 2.91, "median_distance_angstrom": 2.115}}, "N": {"Hf": {"number": 2.268, "median_distance_angstrom": 2.138}, "Sr": {"number": 0.202, "median_distance_angstrom": 2.713}, "Zr": {"number": 1.536, "median_distance_angstrom": 2.162}}, "O": {"Hf": {"number": 1.888, "median_distance_angstrom": 2.115}, "Sr": {"number": 0.498, "median_distance_angstrom": 2.597}, "Zr": {"number": 1.205, "median_distance_angstrom": 2.144}}, "Sr": {"N": {"number": 1.789, "median_distance_angstrom": 2.713}, "O": {"number": 5.368, "median_distance_angstrom": 2.597}}, "Zr": {"N": {"number": 3.0, "median_distance_angstrom": 2.162}, "O": {"number": 2.872, "median_distance_angstrom": 2.144}}}, "spectrum": {"note": "Near and below the gap it includes the defect states that so fast a quench leaves.", "photon_energy_ev": [2.2, 2.7, 3.2, 3.7, 4.2, 4.7, 5.2, 5.7, 6.2], "epsilon_2": [0.0, 0.0, 0.041, 0.655, 1.962, 3.606, 4.607, 5.568, 5.998]}, "notes_on_the_results": {"remarks": ["HSE06's highest filled and lowest empty levels at Γ, which may be a defect's, lie 3.00, 3.30, 3.39, 3.41 eV apart in the cells. It puts the six levels on each side of the gap 0.81 eV further apart, on average, than r²SCAN does.", "Tauc's line is fitted to the cells' mean r²SCAN spectrum of independent electrons, raised by that much, where α is 30,000 to 200,000 cm⁻¹. α first reaches 10,000 cm⁻¹ at 3.40 eV and 100,000 cm⁻¹ at 4.05 eV.", "The cells' own indices are 2.517, 2.465, 2.439, 2.447, and those cells' mean density is 7.979 g/cm³."]}, "run_times": ["melt and quench on the learned potential PET-MAD-S 1.6 (with VASP's single points, to correct its pressure), 6 runs (100 to 103 atoms): 10,131 to 13,325 s each on 4 vCPUs (AMD EPYC).", "r²SCAN+rVV10 relaxation in VASP, 6 runs (100 to 103 atoms): 281 to 1,862 s each on 16 vCPUs (AMD EPYC, Intel Xeon).", "r²SCAN response to a field in VASP, 4 runs (100 to 103 atoms): 1,172 to 2,588 s each on 16 vCPUs (AMD EPYC, Intel Xeon).", "r²SCAN+rVV10 force constants in VASP, 4 runs (100 to 103 atoms): 473 to 819 s each on 16 vCPUs (AMD EPYC).", "r²SCAN+rVV10 elastic constants in VASP, 6 runs (100 to 103 atoms): 718 to 1,952 s each on 16 vCPUs (AMD EPYC, Intel Xeon).", "HSE06 levels in VASP, 4 runs (100 to 103 atoms): 171 to 562 s each on 16 vCPUs (AMD EPYC, Intel Xeon).", "r²SCAN optical spectrum in VASP, 4 runs (100 to 103 atoms): 710 to 1,442 s each on 16 vCPUs (AMD EPYC, Intel Xeon)."]}